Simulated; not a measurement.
{"formula": "Ba2YTaO6", "space_group": "Fm-3m", "property": "the electronic and static permittivities, Born charges and optical vibrations at Γ", "method": {"name": "the dielectric response, starting from the crystal as relaxed in PBE+D3", "program": "our DFT code", "run_in": "PBE+D3", "as_run": ["Our DFT code calculated the response to a field and the vibrations at Γ by perturbation theory in PBE+D3, for the relaxed crystal."], "by_quantity": ["birefringence: PBE+D3, of the electrons alone, at long wavelengths; in size", "refractive index: PBE+D3, of the electrons alone, at long wavelengths"], "in_general": "Perturbation theory gives the electronic permittivity and, except in most magnets, the Born charges. Where it can't take the ground state's functional, another stands in. Harmonic vibrations give the ions' part. Against measurements, r²SCAN's electronic permittivity was typically 5% off (HSE06's 2%), at worst 31% high or 66% low, and the top frequency 3%. Across 120 crystals, r²SCAN's static permittivity was typically 4% off below 20, and 21% above. Our DFT code gives the electrons' response and force constants. A repeat uses VASP. Our own scripts take slopes where runs give only forces or Berry phases, impose symmetry and sum rules, find the modes, and apply Gonze and Lee's formulas."}, "notes": ["Our DFT code calculated the response to a field and the vibrations at Γ by perturbation theory in PBE+D3, for the relaxed crystal."], "caution": "Some of these results are doubtful; see the notes after them.", "values": {"electronic_permittivity": 4.6, "static_permittivity": null, "refractive_index": 2.145, "birefringence": 0, "lowest_optical_vibration_at_Γ_in_cm⁻¹": -95, "highest_vibration_at_Γ_without_the_longitudinal_shift_in_cm⁻¹": 811, "highest_vibration_at_Γ_with_the_longitudinal_shift_in_cm⁻¹": 811}, "structure": {"cell": {"a": 8.46}, "sites": [["Ba", "8c", 0.25, 0.25, 0.25], ["Y", "4a", 0, 0, 0], ["Ta", "4b", 0.5, 0.5, 0.5], ["O", "24e", 0.2636, 0, 0]], "relaxed_in": "PBE+D3", "starting_structure": "a calculated one from the Materials Project"}, "notes_on_the_results": {"notes": ["Electronic permittivity ε∞, with the ions held: 4.60. Well below the gap and above the vibrations, the mean gives a refractive index of 2.145.", "Born charges in e, as means over directions: Ba +2.77, Y +4.72, Ta +6.65, O −2.82 (principal values −4.54, −1.95 and −1.95).", "The static permittivity is too unsure to count as a result. A vibration at Γ is imaginary, at 95i cm⁻¹, so in PBE+D3 the crystal would distort, unless zero-point motion or heat holds it. The ions' response holds only at a minimum. Moving the atoms along the vibration at 95i cm⁻¹ would lower the space group to I4/m, R-3 or C2/m, or further, depending on how its components are combined. As calculated, the static permittivity would be 56.2.", "Optical vibrations at Γ, without the longitudinal shift, in cm⁻¹: 95i (×3), 81* (×3), 89 (×3), 172 (×3), 194* (×3), 256* (×3), 365 (×3), 532* (×3), 570 (×2), 811. Those marked * are infrared-active. The lowest one's kinetic energy is 100% O, and the highest one's 100% O. With the field that a long polar wave brings, the polar vibrations reach 689 cm⁻¹ at most, so the highest frequency is still the 811 of one that isn't polar."], "on_the_method": {"caveats": ["The static permittivity is too unsure to count as a result. A vibration at Γ is imaginary, at 95i cm⁻¹, so in PBE+D3 the crystal would distort, unless zero-point motion or heat holds it."]}}, "run_times": {"this_calculation": ["Our DFT code, PBE+D3 DFPT Γ-point phonons, permittivity and Born charges with their ground state (10 atoms, 4×4×4 k-mesh, 4×4×4 k-mesh for the field's response in a reduced basis): 88 s on 4 vCPUs (Intel Xeon)."]}}